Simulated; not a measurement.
{"formula": "W3Mo4Cr", "space_group": "P4/mmm", "property": "plasma frequency and Fermi velocity", "method": {"name": "r²SCAN", "program": "The DFT code and BoltzTraP2 26.3.1", "known_error": "In our tests on 28 metals, its plasma frequencies missed the measured ones by 13% in the median and were mostly too high, most of all in the magnets Fe and FeSn, at 1.7 and 2.6 times the measured."}, "notes": ["BoltzTraP2 interpolated the bands from 7200 irreducible k-points. The sums over the Fermi surface are at 300 K, without spin–orbit coupling. The plasma frequency is Drude's, unscreened. All electrons are taken to have one mean free path λ, which isn't calculated. Correlations that make electrons heavier are left out.", "These are the figures of the magnetic order that is given, and can change much with that order.", "The remaining notes are on the crystal's structure and ground state.", "r²SCAN puts the magnetic metals Cr, Fe and Co too low in energy beside many of their compounds, so one that has been made can seem unstable, most of all where that element is among its competing phases.", "r²SCAN can give a metal moments that are too large, or that the real one lacks, and can choose the wrong order."], "caution": "The crystal's structure or ground state is in some doubt; see the notes after the results.", "structure": {"cell": {"a": 3.13, "c": 12.48}, "sites": [["W", "1a", 0, 0, 0], ["W", "2g", 0, 0, 0.255], ["Mo", "2h", 0.5, 0.5, 0.1272], ["Mo", "2h", 0.5, 0.5, 0.3812], ["Cr", "1b", 0, 0, 0.5]], "relaxed_in": "r²SCAN", "starting_structure": "a calculated one from the Alexandria database"}, "values": {"plasma_frequency_eV": 6.22, "rms_fermi_velocity_1e5_m_per_s": 6.51, "resistivity_times_mean_free_path_1e-16_ohm_m2": 8.92, "lowest_plasma_frequency_eV": 5.85, "highest_plasma_frequency_eV": 6.39, "resistivity_times_mean_free_path_along_best_axis_1e-16_ohm_m2": 8.51, "resistivity_times_mean_free_path_along_worst_axis_1e-16_ohm_m2": 9.88, "spin_polarisation_of_current_percent": -11}, "ground_state": {"method": "r²SCAN", "program": "dft", "energy_above_hull_meV_per_atom": 74, "magnetic_order": "ferromagnetic", "kind_of_order_is_decided_in_this_method": false}, "notes_on_the_results": {"notes": ["The plasma frequency is 6.39 eV in the ab plane and 5.85 along c, with a root mean square of 6.22.", "The resistivity times λ is 8.51 × 10⁻¹⁶ Ω m² in the ab plane and 9.88 along c, with a harmonic mean of 8.92.", "The mean plasma frequency is 4.15 eV for the majority spin and 4.63 eV for the minority spin, which add in squares. In these sums the two spins have 0.28 and 0.25 states per eV and atom, with root-mean-square velocities of 5.99 and 7.04 × 10⁵ m/s. With one relaxation time, the current's spin polarisation is 11%, in favour of the minority spin.", "The remaining notes are on the crystal's structure and ground state.", "The magnetic order is undecided, since the lowest states are too close to rank with confidence."]}, "run_times": {"this_property": ["r²SCAN single point with band energies, 25 runs (8 atoms, 726 k-points, spin-polarised): from 19 s (bands at 77 k-points) to 43 s (bands at 654 k-points) on 16 vCPUs (AMD EPYC), summing to 11 min.", "BoltzTraP2, band interpolation and Boltzmann transport, 5 runs (8 atoms): from 14 s (18 bands, 180 irreducible k-points) to 63 s (18 bands, 2,673 irreducible k-points) on 4 vCPUs (AMD EPYC), summing to 2.1 min.", "BoltzTraP2, band interpolation and Boltzmann transport (8 atoms, 18 bands, 7,200 irreducible k-points): 6.2 min on 32 vCPUs (AMD EPYC).", "Together these used 6.4 vCPU-hours."]}}